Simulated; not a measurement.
{"formula": "EuMo6S8", "space_group": "P-1", "property": "surface energy and work function", "of": {"face": "(0 0 1)", "terminations": ["S, with Mo at 0.68 Å beneath it as cut", "Eu, with S at 0.83 Å beneath it as cut"]}, "method": {"name": "r²SCAN on a slab", "program": "dft", "known_error": "In our r²SCAN tests on four faces of Fe and Ni, work functions were 0.25 to 1.0 eV too low, and Fe's mean surface energy matched measurement; other magnets' are untested."}, "notes": ["The slab was started in the crystal's magnetic order, and no other was tried at the face.", "The surface stress is rough: in our test on one face of a metal, it went from 0.8 to 1.9 N/m with the mesh and the thickness.", "The moments are sizes, for each element's outermost atoms, however deep those lie. Each is within a sphere whose radius is about 0.4 of its atom's shortest bond, so a change in that bond at the face changes the value by that alone.", "The cut breaks 9.3 Eu–S (2.81 to 3.11 Å), 4.7 Mo–S (2.61 Å) and 2.3 Mo–Mo (3.31 Å) bonds per nm², for the two new faces together.", "The slab's two sides differ, so its energy and stress are their means, and any pair of numbers is in the order of the terminations.", "The slab is bare and stoichiometric. A learned potential (PET-OMat) chose its cut and starting positions, from which r²SCAN relaxed it, with its middle held. A reconstruction may have been missed, and no other thickness was tried.", "The remaining notes are on the crystal's structure and ground state.", "The crystal's structure is within 0.1 Å of space group R-3.", "r²SCAN puts Eu's filled 4f levels too high, which narrows the gap of a compound of divalent Eu or closes it, and its volume can be 5% too small.", "r²SCAN can choose the wrong magnetic order in a metal."], "caution": "The crystal's structure or ground state is in some doubt; see the notes after the results.", "values": {"mean_surface_energy_J_per_m2": 0.67, "work_function_eV": [5.46, 2.6], "mean_tensile_surface_stress_averaged_over_directions_N_per_m": -0.6, "outer_atoms_move_out_from_slab_middle_A": [{"S": 0.03}, {"Eu": -0.63}], "moment_within_spheres_of_topmost_atoms_μB": [{"Eu": 6.64}, {"Eu": 6.72}], "their_moment_within_spheres_in_the_crystal_μB": [{"Eu": 6.64}, {"Eu": 6.64}]}, "structure": {"cell": {"a": 6.532, "b": 6.577, "c": 6.586, "alpha": 89.37, "beta": 89.4, "gamma": 88.88}, "sites": [["Eu", "1a", 0, 0, 0], ["Mo", "2i", 0.233, 0.561, 0.42], ["Mo", "2i", 0.4189, 0.23, 0.5615], ["Mo", "2i", 0.4376, 0.5815, 0.7697], ["S", "2i", 0.1262, 0.3791, 0.7446], ["S", "2i", 0.2463, 0.2412, 0.2441], ["S", "2i", 0.2561, 0.8751, 0.6224], ["S", "2i", 0.3788, 0.7423, 0.1262]], "relaxed_in": "r²SCAN", "starting_structure": "a measured one from the Crystallography Open Database", "slab": {"atoms": 30, "thickness_A": 13.2, "surface_cell": {"a": 6.53, "b": 6.58, "gamma": 88.9}}}, "ground_state": {"method": "r²SCAN", "program": "dft", "energy_above_hull_meV_per_atom": 0, "magnetic_order": "ferromagnetic", "kind_of_order_is_decided_in_this_method": false}, "notes_on_the_results": {"notes": ["Another cut of this face gives 0.59 J/m².", "The remaining notes are on the crystal's structure and ground state.", "The magnetic order is undecided, since the lowest states are too close to rank with confidence.", "The ground state's Fermi level lies about 0.4 eV below a gap of about 1.1 eV, with 2 holes between them for every 15 atoms."]}, "run_times": {"this_property": ["The learned potential PET-OMat, first guess at the structure, which DFT may not use (15 atoms): 10 s on 4 vCPUs (Intel Xeon).", "The learned potential PET-OMat, screening and relaxations of candidate slabs, 3 runs (at most 96 atoms): from 69 s (1 face) to 4.3 min (15 faces) on 16 vCPUs, summing to 6.7 min.", "r²SCAN relaxation in a fixed cell, 5 runs (spin-polarised, cell with vacuum): from 3.6 min (45 atoms, 24 k-points, 6 steps) to 7.5 min (60 atoms, 18 k-points, 10 steps) on 16 vCPUs (AMD EPYC), summing to 26 min.", "r²SCAN single point, 10 runs (spin-polarised): from 1.9 min (15 atoms, 810 k-points) to 13 min (30 atoms, 450 k-points) on 16 vCPUs, summing to 48 min.", "Together these used 21 vCPU-hours.", "These runs were for 5 cuts of its faces together."]}}